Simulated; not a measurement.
{"formula": "HfTiMnIn", "space_group": "P4mm", "property": "orbital make-up of the electronic states", "method": {"name": "r²SCAN, with Löwdin's projections of the states", "program": "our DFT code", "known_error": "In our tests on 61 crystals, our DFT code and VASP agreed within 0.05 eV on a centre and 1 point on a share nine times in ten, but another choice of orbitals often changes a share by 10 to 60% of itself, and typically moves a centre by 0.1 eV, or by 0.3 for an early metal's d and 0.7 for a metal's p."}, "notes": ["Our DFT code projects the states on free atoms' orbitals, made orthogonal by Löwdin's method, and our own script averages over energy, so counts and shares are approximate.", "A shell's centre is the mean energy of the middle 80% of its filled states, over all its element's atoms, and its marks are the means around their 10% and 90% points. Its count includes its share of the bonds, so a formally empty shell has one too.", "Energies are from the Fermi level, and states are counted down to −12 eV, or −17 for Hf 5d, Ti 3d, In 5s and In 5p. A shell may have gaps between its marks, so its centre is a mean and needn't be a level. Weight in a distant band can pull a mark far out, and the centre too.", "Densities of states are of both spins, and are converged to about 5%, except beside narrow peaks and in dips. Those at the Fermi level are averaged over about 0.1 eV, so beside a steep edge they take in its tail.", "The rest of the states lies in shells that aren't named, such as most elements' outer s, or in no orbital, as between the atoms. Most metals' empty p shells aren't projected on, so their neighbours' counts and shares take in part of that weight.", "These states are calculated without spin–orbit coupling, which would split Hf 5d and In 5p.", "The remaining notes are on the crystal's structure and ground state.", "r²SCAN can give a metal moments that are too large, or that the real one lacks, and can choose the wrong order."], "structure": {"cell": {"a": 3.255, "c": 6.841}, "sites": [["Hf", "1a", 0, 0, 0], ["Ti", "1a", 0, 0, 0.4263], ["Mn", "1b", 0.5, 0.5, 0.2414], ["In", "1b", 0.5, 0.5, 0.6941]], "relaxed_in": "r²SCAN", "starting_structure": "a calculated one from the Alexandria database"}, "values": {"filled_shells": {"Hf 5d": {"electrons_per_atom": 3.1, "centre_eV": -2.12, "lower_mark_eV": -4.5, "upper_mark_eV": -0.5}, "Ti 3d": {"electrons_per_atom": 2.9, "centre_eV": -1.63, "lower_mark_eV": -3.6, "upper_mark_eV": -0.3}, "Mn 3d": {"electrons_per_atom": 5.8, "centre_eV": -2.04, "lower_mark_eV": -3.2, "upper_mark_eV": -0.5}, "In 5s": {"electrons_per_atom": 1.1, "centre_eV": -6.29, "lower_mark_eV": -8.6, "upper_mark_eV": -3.0}, "In 5p": {"electrons_per_atom": 2.5, "centre_eV": -2.97, "lower_mark_eV": -6.7, "upper_mark_eV": -0.8}}, "states_at_the_fermi_level_per_eV_per_atom": 0.55, "mean_states_per_eV_per_atom_in_ranges_from_the_fermi_level": {"−1.5 to 0 eV": 0.86, "−0.3 to 0 eV": 0.73, "0 to 0.3 eV": 0.51, "0 to 1.5 eV": 0.91}, "shares_at_the_fermi_level_percent": {"Ti 3d": 32, "Mn 3d": 31, "Hf 5d": 23, "In 5p": 8, "In 5s": 1, "the rest": 6}, "states_at_the_fermi_level_per_eV_per_atom_of_its_element": {"Hf 5d": 0.5, "Ti 3d": 0.69, "Mn 3d": 0.67, "In 5s": 0.018, "In 5p": 0.17}}, "ground_state": {"method": "r²SCAN", "program": "our DFT code", "energy_above_hull_meV_per_atom": 62, "magnetic_order": "ferrimagnetic"}, "notes_on_the_results": {"notes": ["Within 1.5 eV of the Fermi level the density of states, per eV and atom and averaged over about 0.1 eV, is highest (1.29) at +1.40 eV. Within 1.5 eV of the Fermi level it is lowest (0.50) at +0.10 eV."]}, "run_times": {"this_property": ["Our DFT code, r²SCAN single point with density of states (4 atoms, 605 k-points, 4,000-point k-mesh for the density of states, spin-polarised): 86 s on 4 vCPUs (AMD EPYC).", "Our DFT code, r²SCAN single point with density of states (4 atoms, 2,048 k-points, 4,000-point k-mesh for the density of states, spin-polarised): 50 s on 16 vCPUs (AMD EPYC).", "Together these used 19 vCPU-minutes."]}}